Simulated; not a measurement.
{"formula": "Nd2Zn6Ge3", "space_group": "P-62m", "property": "Seebeck coefficient against doping and temperature", "of": {"carriers": "holes"}, "method": {"name": "Boltzmann equation at a constant relaxation time, on HSE06's bands without spin–orbit coupling, as our own script fitted them to its levels and r²SCAN's", "program": "Our DFT code and BoltzTraP2 26.3.1", "known_error": "In our tests on five undoped semimetals at 300 K, it had the wrong sign in two, and missed the measured coefficients by 8 to 79 μV/K, while it gave another, Fe₂VAl, a false gap of about 1 eV. In later tests with our DFT code on ScAs and WSi₂, whose bands overlap by over 1 eV, it had the right signs, and missed their small coefficients by up to 7 μV/K. Our only test on a doped crystal whose bands overlap by over 0.1 eV in r²SCAN was Cu₃SbSe₄, which is really a semiconductor, and there it missed measured coefficients by up to 370 μV/K. Those tests were with spin–orbit coupling."}, "notes": ["Each mass is that of one parabolic band with as many holes and the same conductivity or Seebeck coefficient. Those are of the holes alone, and count the undoped crystal's own among them.", "The values without an axis are for grains of all orientations side by side.", "While one sign of carrier conducts, the coefficient depends on how the relaxation time changes with energy, and not on its length. The second set of values has scattering in proportion to the density of states, which in doped crystals missed measurements by more, nearly always falling short, and sometimes had the wrong sign. Among undoped semimetals it had the measured sign in CoSi, NbP, NbAs, TaAs and ScAs, but on r²SCAN's bands not in Fe₂VAl.", "Doping only moves the Fermi level in the static crystal's bands, which is crude at 10²¹ per cm³. Phonon drag and polarons are left out, and whether the crystal can be so doped or so heated isn't calculated.", "The remaining notes are on the crystal's structure and ground state.", "Nd is calculated as trivalent, with its 4f electrons held in the core, so their moment and levels are left out. Its PAW file is pslibrary's, regenerated with an added f projector that was set by agreement with VASP."], "caution": "Some of these results are doubtful; see the notes after them.", "values": {"seebeck_coefficient_microvolt_per_K": null}, "structure": {"cell": {"a": 7.597, "c": 4.081}, "sites": [["Nd", "2c", "1/3", "2/3", 0], ["Zn", "3f", 0.1884, 0, 0], ["Zn", "3g", 0.7108, 0, 0.5], ["Ge", "3g", 0.3802, 0, 0.5]], "relaxed_in": "r²SCAN", "starting_structure": "a measured one from the Crystallography Open Database"}, "ground_state": {"method": "r²SCAN", "program": "our DFT code", "energy_above_hull_meV_per_atom": 0, "magnetic_order_without_4f_moments": "none"}, "notes_on_the_results": {"notes": ["The interpolation puts a band edge 53 meV beyond every calculated level, which is more than our check allows. So the figures are only a guide, and aren't counted as this crystal's values.", "The bands are r²SCAN's, corrected by a fit to HSE06's own levels at 41 k-points. Near the edges the fit misses a point that is left out of it by about 7 meV, on average.", "The bands have an overlap of 1.32 eV, against an overlap of 1.15 eV in r²SCAN. A narrow gap or an overlap can change much with the method, and these results with it. The 4f electrons of Nd are held in the core. That leaves out their moments, which would scatter the carriers, and their levels, which may lie in the gap and trap them.", "Within 0.3 eV of their top, the valence bands have maxima at Γ (one valley).", "These bands leave out spin–orbit coupling, which our DFT code can't give with the PAW files that we made to hold 4f in the core. It would change the coefficient wherever it splits or moves a band's edge. In VASP's r²SCAN, the bands have an overlap of 1.12 eV with it, and an overlap of 1.04 eV without.", "BoltzTraP2 interpolated the bands from 645 k-points that symmetry leaves distinct, and misses further points in and around the overlap by about 6 meV.", "If the real crystal has a gap, even HSE06 may leave it too narrow or closed, since the structure was relaxed without one, which can move the bonds that set it.", "The undoped crystal's own electrons and holes change the coefficient by 10 μV/K or more up to 10²⁰ per cm³ at 300 K, up to 10²¹ at 600 K and up to 10²¹ at 900 K, and the second set's often at heavier doping and lower temperature too. Those values, of which some even have their sign reversed, hang on the overlap, and on giving electrons and holes the same relaxation time.", "The undoped values hang on the overlap, and the coefficient above all on the assumption that electrons and holes have the same relaxation time. At 300, 600 and 900 K the two sets disagree even in its sign, so the bands alone don't settle it.", "The highest power factor is sought among the dopings of 10¹⁷ to 10²¹ per cm³ that give the coefficient the carriers' own sign, and leave the Fermi level within 0.5 eV of the overlap. At 300, 600 and 900 K it is still rising at one of those limits. At 300, 600 and 900 K its coefficient is under 100 μV/K in size, so the carriers' own conduction of heat would leave a poor thermoelectric."]}, "run_times": {"this_property": ["Our DFT code, r²SCAN single point with band energies, 4 runs (11 atoms, 360 k-points): from 39 s (bands at 9 k-points) to 53 s (bands at 62 k-points) on 4 vCPUs (Intel Xeon), summing to 3.1 min.", "Our DFT code, r²SCAN single point with band energies, 5 runs (11 atoms, 360 k-points): from 11 s (bands at 126 k-points) to 28 s (bands at 139 k-points) on 16 vCPUs, summing to 97 s.", "Gaussian-process model of a hybrid's correction to the bands, 3 runs: 1 to 2 s each on 4 vCPUs (AMD EPYC), summing to 5 s.", "Our DFT code, HSE06 single point with band energies, 2 runs (11 atoms, 45 k-points, light settings): 2.1 min (bands at 14 k-points) and 2.9 min (bands at 18 k-points) on 16 vCPUs (Intel Xeon).", "BoltzTraP2, band interpolation and Boltzmann transport (11 atoms, 12 bands, 645 irreducible k-points): 23 s on 4 vCPUs (AMD EPYC).", "BoltzTraP2, band interpolation and search for valleys (11 atoms, 12 bands, 645 irreducible k-points): 15 s on 4 vCPUs (AMD EPYC).", "Together these used 2.0 vCPU-hours."]}}